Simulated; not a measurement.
{"formula": "C8H8BF2LiN2O4", "space_group": "P2_1/m", "property": "Seebeck coefficient against doping and temperature", "of": {"carriers": "holes"}, "method": {"name": "Boltzmann equation at a constant relaxation time, on r²SCAN's bands with spin–orbit coupling and without rVV10", "program": "The DFT code and BoltzTraP2 26.3.1", "known_error": "In our only tests with gaps over 1 eV in r²SCAN, on three oxides and TiCoSb, whose gaps reach 2.2 eV, it fell short of all 14 measured coefficients, typically by a third. Our checks add no k-points between the lines that a note describes, so a value can occasionally be off by several times what they show, above all where many bands cross near an edge, as in a supercell."}, "notes": ["Each mass is that of one parabolic band with as many holes and the same conductivity or Seebeck coefficient.", "The values without an axis are for grains of all orientations side by side. In so low a symmetry the axes are the conductivity's principal ones, which are found anew at each doping and temperature.", "While one sign of carrier conducts, the coefficient depends on how the relaxation time changes with energy, and not on its length. The second set of values has scattering in proportion to the density of states, which in doped crystals missed measurements by more, nearly always falling short, and sometimes had the wrong sign.", "The highest power factor is sought among the dopings of 10¹⁷ to 10²¹ per cm³ that give the coefficient the carriers' own sign, and leave the Fermi level within 0.5 eV of the gap.", "Doping only moves the Fermi level in the static crystal's bands, which is crude at 10²¹ per cm³. Phonon drag and polarons are left out, and whether the crystal can be so doped or so heated isn't calculated.", "The remaining notes are on the crystal's structure and ground state.", "The gap in r²SCAN+rVV10 is typically 20 to 30% too narrow, by our tests."], "caution": "Some of these results are doubtful; see the notes after them.", "structure": {"cell": {"a": 6.195, "b": 15.369, "c": 6.029, "beta": 115.08}, "sites": [["Li", "2e", 0.1846, 0.25, 0.4285], ["B", "2e", 0.6415, 0.25, 0.9575], ["C", "4f", 0.0764, 0.6089, 0.3712], ["C", "4f", 0.1105, 0.5275, 0.03], ["C", "4f", 0.2271, 0.5539, 0.3006], ["C", "4f", 0.4305, 0.2002, 0.1634], ["O", "4f", 0.3341, 0.1568, 0.2631], ["O", "4f", 0.4493, 0.6729, 0.956], ["N", "4f", 0.0425, 0.1524, 0.571], ["H", "4f", 0.0667, 0.5854, 0.9148], ["H", "4f", 0.2443, 0.0092, 0.9956], ["H", "4f", 0.2696, 0.4957, 0.4158], ["H", "4f", 0.393, 0.5895, 0.3446], ["F", "2e", 0.5485, 0.25, 0.7046], ["F", "2e", 0.8874, 0.25, 0.0605]], "relaxed_in": "r²SCAN+rVV10", "starting_structure": "a measured one from the Crystallography Open Database"}, "values": {"net_doping_per_cm3": [1e+18, 1e+19, 1e+20, 1e+21], "seebeck_coefficient_microvolt_per_K": {"300 K": [766, 568, 369, 165], "600 K": [775, 577, 377, 169], "900 K": [775, 577, 378, 169]}, "seebeck_coefficient_with_scattering_by_density_of_states_microvolt_per_K": {"300 K": [755, 557, 359, 164], "600 K": [779, 580, 381, 176], "900 K": [780, 582, 383, 175]}, "seebeck_coefficient_by_axis_microvolt_per_K": {"best conducting": {"300 K": [761, 563, 364, 160], "600 K": [772, 573, 374, 166], "900 K": [773, 574, 375, 166]}, "second": {"300 K": [785, 586, 387, 181], "600 K": [784, 585, 386, 177], "900 K": [781, 582, 383, 174]}, "third": {"300 K": [null, null, null, null], "600 K": [null, null, null, null], "900 K": [null, null, null, null]}}, "conductivity_over_relaxation_time_1e18_per_ohm_m_s": {"300 K": [0.00095, 0.0095, 0.093, 0.83], "600 K": [0.00054, 0.0054, 0.054, 0.48], "900 K": [0.00038, 0.0038, 0.038, 0.34]}, "conductivity_over_relaxation_time_by_axis_1e18_per_ohm_m_s": {"best conducting": {"300 K": [0.0019, 0.019, 0.19, 1.6], "600 K": [0.0011, 0.011, 0.1, 0.93], "900 K": [0.00073, 0.0073, 0.072, 0.64]}, "second": {"300 K": [0.00066, 0.0066, 0.066, 0.61], "600 K": [0.00042, 0.0042, 0.042, 0.38], "900 K": [0.00031, 0.003, 0.03, 0.27]}, "third": {"300 K": [null, null, null, null], "600 K": [null, null, null, null], "900 K": [null, null, null, null]}}, "fermi_level_below_the_valence_band_top_eV": {"300 K": [-0.19, -0.13, -0.07, -0.01], "600 K": [-0.42, -0.3, -0.18, -0.05], "900 K": [-0.65, -0.47, -0.29, -0.1]}, "conductivity_mass_in_electron_masses": {"300 K": [30, 30, 30, 34], "600 K": [52, 52, 52, 58], "900 K": [74, 74, 75, 84]}, "seebeck_mass_in_electron_masses": {"300 K": [8.3, 8.3, 8.2, 7.0], "600 K": [4.4, 4.4, 4.4, 3.7], "900 K": [3.0, 3.0, 2.9, 2.4]}, "highest_power_factor_over_relaxation_time_1e10_W_per_m_K2_s": {"300 K": 2.4, "600 K": 1.5, "900 K": 1.0}, "doping_at_that_power_factor_per_cm3": {"300 K": 7e+20, "600 K": 7e+20, "900 K": 7e+20}, "seebeck_coefficient_at_that_power_factor_microvolt_per_K": {"300 K": 200, "600 K": 202, "900 K": 206}, "gap_of_these_bands_eV": 4.22}, "ground_state": {"method": "r²SCAN+rVV10", "program": "dft", "energy_above_hull_meV_per_atom": 227, "magnetic_order": "none"}, "notes_on_the_results": {"notes": ["The holes are so heavy that they may hop rather than move in bands, which the calculation assumes.", "The bands have a gap of 4.22 eV, against a gap of 4.22 eV without spin–orbit coupling.", "The sums count the calculated bands' states within 1.2 eV of the band edges, with BoltzTraP2's limit on the Fermi function's argument (fd._FD_XMAX) set to 60. For the second set, our script finds the mean squared velocity at each energy in bins of 0.005 meV, on up to eight randomly shifted k-meshes.", "BoltzTraP2 interpolated the bands from 180 k-points that symmetry leaves distinct, and misses further points near the edges by about 1 meV. The crystal's lattice planes lie up to 15.4 Å apart, so each k-point near a band edge was put on a line of 16 across the zone, at right angles to those planes. As a check, the sums were repeated with lines of half as many, and with a Fourier series that is smoother from one line to the next, each time with other random shifts. That changes the given tables of Seebeck coefficients and conductivities by 4% or less, with a coefficient's size taken as at least 86 μV/K and at most 500. Any that it changes by over 5%, or doesn't give, is null, as is an axis's coefficient wherever its conductivity is. So is any mass or power factor that rests on one, or itself changes by over 10%, or whose best doping isn't settled.", "The remaining notes are on the crystal's structure and ground state.", "Its volume ends 6% smaller than in the measured structure from which it began."]}, "run_times": {"this_property": ["r²SCAN single point, 2 runs (52 atoms): 9 s (20 k-points) and 18 s (72 k-points) on 16 vCPUs (AMD EPYC).", "r²SCAN single point with band energies, 2 runs (52 atoms, 20 k-points): 12 s (bands at 26 k-points) and 22 s (bands at 60 k-points) on 16 vCPUs (AMD EPYC).", "r²SCAN+SOC single point with band energies, 2 runs (52 atoms, 20 k-points): 35 s (bands at 30 k-points) and 53 s (bands at 40 k-points) on 16 vCPUs (Intel Xeon).", "r²SCAN+SOC single point with band energies (52 atoms, 20 k-points, bands at 156 k-points): 2.0 min on 16 vCPUs (Intel Xeon).", "BoltzTraP2, band interpolation and Boltzmann transport, 3 runs (52 atoms, 11 bands): from 14 s (100 irreducible k-points) to 23 s (180 irreducible k-points) on 4 vCPUs (AMD EPYC), summing to 58 s.", "Together these used 76 vCPU-minutes."]}}